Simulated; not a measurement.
{"fragment": "Al(CH3CH(CH2)CH3)2I", "formula": "AlC8H18I", "abbreviations": {"CH3CH(CH2)CH3": "isobutyl, C4H9"}, "face": "Al₃Ti(110)", "about": "Part of a network of reactions for the thermal atomic layer deposition of Al3Ti on itself. The slab was cut from the crystal at rev-vdW-DF2's lattice (a = 3.833, c = 8.610 Å), and is 8.1 Å thick, with its lowest 57% of atoms held and Al outermost. In rev-vdW-DF2 it had the lowest surface energy of 23 endings of 9 low-index faces that aren't polar, each in its smallest cell, at chemical potentials midway between those of the film's equilibria with its two neighbouring solids. In rev-vdW-DF2's tests of this slab with Cl, CO and an adatom, a finer k-mesh than the energies' moved an energy of adsorption by up to 0.03 eV (1.9%), a wider cell (where the site was the same) by 0.007 eV (0.5%), and more held layers by 0.07 eV (4.5%), where the percentages are of those energies' mean size.", "method": "Plane-wave PAW DFT. rev-vdW-DF2 made the structures and vibrations, from starts that learned potentials proposed, and r²SCAN+rVV10, optB88-vdW and RPBE are single points on those structures. optB88-vdW is close kin to rev-vdW-DF2, so their agreement shows little, and RPBE has no dispersion, so it binds large fragments too weakly. A star marks what is adsorbed. Each fragment is alone in its cell on a clean face, where a film that grows is crowded and rough. Energies are electronic, with no zero-point energy unless they say so. The slab is Al88Ti24, with its lowest 64 atoms held, in a cell of 1.87 nm² by 27.5 Å, with a dipole correction. Its k-mesh is 2×2 shifted for structures and 2×2 shifted for energies, which are extrapolated from a Gaussian smearing of 0.2 eV. Each energy had a search for lower electronic states. rev-vdW-DF2's also tested for a magnet, and the other methods have spin only where it found one. Free molecules and solids were relaxed in rev-vdW-DF2 too, in cells and meshes of their own, and each method has one cutoff for them and the slab. Atoms count as bonded within 1.22 times the sum of their covalent radii plus 0.1 Å, and hollows of different stacking aren't told apart. Wavenumbers are with the slab held still, so by the reduced mass the stretch of a bond to one of its atoms is too low, by up to about half where that atom is much the lighter.", "search": "The learned potential PET-MAD relaxed 112 starts, which were made by docking it at random sites. It then tried 96 changes to the lowest. Another learned potential relaxed 144 more starts. DFT relaxed 4 of the proposed structures.", "known_errors": ["Against 9 binding energies of H, O and small molecules on Ru, Rh and Ir, derived from measurements, the mean absolute error was 0.33 eV (29% of the mean size) in rev-vdW-DF2, 0.49 (43%) in r²SCAN+rVV10, 0.33 (29%) in optB88-vdW and 0.29 (25%) in RPBE. In rev-vdW-DF2, all of them were too strong. RPBE's error is mostly that of NH₃ and two alkanes, which it binds too weakly or not at all. In rev-vdW-DF2, 7 differences between them of over 0.2 eV (0.61 on average) were 25% off, and 100% had the right sign. So rev-vdW-DF2 missed our pass mark (0.2 eV and 25%, with differences under 50% off and 85% right in sign). Trends between faces are barely tested. No measured case had a halogen, a precursor or a large ligand, or was on Mo or a compound.", "In all 26 whole reactions that were checked against tabulated enthalpies (of metal halides, carbonyls and RuO₄), all four methods put the way from the gaseous precursor to the film too far uphill, by a mean 1.6 to 1.9 eV a molecule (47% to 57% of the mean size). Their spread doesn't show this error, and how it's shared among the steps is unknown.", "A random 75 early fragments were searched again, about three times as hard and from another seed. In rev-vdW-DF2 that found a state over 0.1 eV lower (3% of a mean formation energy) in 6 of them, by at most 0.8 eV. The larger ones among them had had about 50 to 65 starts on PET-MAD, where later ones have 112."], "first_starts_that_became_something_else_on_PET-MAD": {"Al(CH3CH(CH2)CH3)I* + CH3CH(CH2)CH3*": 11, "Al(CH3CH(CH2)CH3)2* + I*": 9, "Al(CH3CH(CH2)CH3)* + CH3CH(CH2)CH3* + I*": 5}, "adsorption_energy_eV": {"reaction": "Al(CH3CH(CH2)CH3)2I(g) → Al(CH3CH(CH2)CH3)2I*", "rev-vdW-DF2": -1.48, "r²SCAN+rVV10": -1.59, "optB88-vdW": -1.5, "RPBE": -0.03, "range": "1.56 eV, 136% of their mean size (0.11 eV without RPBE)", "signs": "too near zero to tell"}, "formation_energy_eV": {"reaction": "Al(solid) + 8 CH4(g) + HI(g) → Al(CH3CH(CH2)CH3)2I* + 7.5 H2(g)", "rev-vdW-DF2": 2.62, "r²SCAN+rVV10": 3.12, "optB88-vdW": 2.39, "RPBE": 5.31, "range": "2.92 eV, 87% of their mean size (0.73 eV without RPBE)", "signs": "agree"}, "desorption": {"about": "Whole, by detailed balance with an ideal gas, assuming that every collision sticks with no barrier, on 15 sites a nm². It may react sooner. The adsorbate's atoms vibrate harmonically on a rigid slab, with imaginary modes and those under 50 cm⁻¹ raised to that, which understates the entropy of what is loosely bound.", "°C": [200, 300, 400], "rev-vdW-DF2_zero_point_change_on_adsorbing_eV": -0.0, "free_energy_of_adsorption_at_10_Pa_eV": {"rev-vdW-DF2": [0.01, 0.31, 0.61], "r²SCAN+rVV10": [-0.1, 0.2, 0.5], "optB88-vdW": [-0.01, 0.29, 0.59]}, "log10_rate_constant_per_s": {"rev-vdW-DF2": [3.8, 6.4, 8.2], "r²SCAN+rVV10": [2.6, 5.4, 7.4], "optB88-vdW": [3.6, 6.2, 8.0], "range": [1.2, 1.0, 0.8]}, "unbound_at_this_structure_or_too_weakly_bound_for_a_rate_in": ["RPBE"]}, "in_rev-vdW-DF2": {"bonded": "Al to 3 Al and 1 Ti; C to 1 Al; I to 1 Al", "bonds_to_the_slab_Å": {"Al1–Al(s)": [2.65, 2.94, 3.06], "Al1–Ti(s)": [2.82], "C2–Al(s)": [2.27], "I28–Al(s)": [2.77]}, "own_bonds_Å": {"Al1–C2": 2.23, "C2–C5": 1.54, "C5–C7": 1.53, "C5–C11": 1.53, "Al1–C15": 2.01, "C15–C18": 1.54, "C18–C20": 1.53, "C18–C24": 1.53, "Al1–I28": 3.0}, "bader_charge_e": -0.95, "bader_charges_e": {"Al1": 1.3, "C2": -0.83, "C5": 0.09, "C7": 0.02, "C11": 0.01, "C15": -0.67, "C18": 0.09, "C20": 0.02, "C24": 0.03, "I28": -0.69}, "work_function_eV": {"clean": 4.31, "with_it": 4.23}, "d_band_centre_of_the_bonded_atoms_when_clean_eV": 1.23, "largest_move_of_a_slab_atom_Å": 0.15, "wavenumbers_cm-1": "16 22 35 41 58 68 80 86 97 112 113 130 151 178 183 228 235 252 254 288 304 343 374 380 390 421 490 552 601 630 801 814 897 904 919 932 938 942 990 1007 1047 1055 1136 1145 1154 1170 1183 1198 1292 1297 1303 1311 1338 1346 1353 1363 1365 1383 1426 1428 1434 1436 1446 1448 1451 1452 2782 2864 2895 2900 2904 2914 2916 2916 2924 2927 2963 2969 2987 2987 2991 2994 3000 3003", "structure_Å": "Al1 0.00 0.00 1.53; C2 0.44 2.01 2.39; H3 1.34 1.49 2.75; H4 0.90 2.96 2.01; C5 -0.42 2.42 3.60; H6 -0.83 1.51 4.06; C7 0.46 3.12 4.65; H8 0.88 4.05 4.24; H9 1.30 2.48 4.96; H10 -0.12 3.38 5.55; C11 -1.60 3.32 3.22; H12 -2.27 2.81 2.50; H13 -2.20 3.58 4.10; H14 -1.24 4.26 2.77; C15 0.83 -1.30 2.82; H16 1.56 -1.89 2.24; H17 0.00 -2.00 3.05; C18 1.49 -0.85 4.14; H19 0.93 0.00 4.57; C20 2.94 -0.40 3.90; H21 3.40 -0.02 4.83; H22 3.02 0.40 3.14; H23 3.54 -1.25 3.54; C24 1.46 -1.98 5.18; H25 2.00 -2.87 4.79; H26 1.95 -1.68 6.12; H27 0.43 -2.29 5.40; I28 -2.72 -0.40 2.74; Ti(s) -0.05 -0.29 -1.27; Al(s) 2.38 0.52 -0.10; Al(s) -2.45 -1.12 0.08; Al(s) 0.17 2.26 0.15"}, "doubts": ["Some of these results are doubtful; see the notes after them."], "notes_on_the_results": {"doubts": ["In DFT 3 of its 4 starts didn't stay whole, and the lowest of those became Al(CH3CH(CH2)CH3)I* + CH3CH(CH2)CH3*, so this minimum may be a high and short-lived one, whose energy is no guide to how strongly the face binds it."]}, "run_times": ["a search for a fragment's poses with the learned potential PET-MAD (140 atoms): 1,115 s on 16 vCPUs (AMD EPYC).", "relaxations with a learned potential, and not DFT (140 atoms): 24 s on one shared H100.", "rev-vdW-DF2 relaxation of a slab, 5 runs (112 to 140 atoms): 39 to 700 s each on 16 vCPUs (AMD EPYC, Intel Xeon).", "rev-vdW-DF2 single point on a slab, with a search for lower electronic states, 3 runs (112 to 140 atoms): 21 to 307 s each on 16 vCPUs (AMD EPYC, Intel Xeon).", "r²SCAN+rVV10 single point on a slab, with a search for lower electronic states, 2 runs (112 to 140 atoms): 121 to 327 s each on 16 vCPUs (AMD EPYC, Intel Xeon).", "optB88-vdW single point on a slab, with a search for lower electronic states, 2 runs (112 to 140 atoms): 40 to 41 s each on 16 vCPUs (AMD EPYC).", "RPBE single point on a slab, with a search for lower electronic states, 2 runs (112 to 140 atoms): 27 to 30 s each on 16 vCPUs (AMD EPYC).", "rev-vdW-DF2 force constants of an adsorbate by finite differences in the DFT code, 5 runs (140 atoms): 703 to 2,116 s each on 16 vCPUs (AMD EPYC, Intel Xeon)."]}